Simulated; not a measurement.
{"formula": "SrSnO3", "space_group": "C2/m", "property": "spin–orbit splittings at the band edges", "method": {"name": "r²SCAN with spin–orbit coupling", "program": "dft", "known_error": "In our tests on 11 semiconductors with no atom heavier than tellurium, r²SCAN's split-off energies were typically 5% under the measured ones (in Carrier and Wei, arXiv:cond-mat/0403409), while its gaps are usually too narrow, and its spin splittings have had only one test against measurement (Sakano et al., arXiv:1205.3005)."}, "notes": ["The bands, and so the gap, were made self-consistent with spin–orbit coupling, with no atom moved.", "The crystal has an inversion, which with time reversal keeps every level twofold, so no band's spins are split.", "Coordinates of k are in the reciprocal axes of the conventional cell.", "The remaining notes are on the crystal's structure and ground state.", "The gap in r²SCAN is typically 20 to 30% too narrow, by our tests."], "values": {"r²SCAN_gap_without_the_coupling_eV": 2.95, "r²SCAN_gap_with_the_coupling_eV": 2.95, "valence_top_at": "zone-boundary point k = (0, 0, 0.5)", "conduction_bottom_at": "Γ", "valence_spin_splitting_meV": 0, "valence_spin_splitting_coefficient_α_eV_Å": 0, "conduction_spin_splitting_meV": 0, "conduction_spin_splitting_coefficient_α_eV_Å": 0}, "measured": ["Measured on SrSnO3 (Pnma): band gap 3.9 eV (powder, 295 K, UV-Vis-NIR reflectance).", "Measured on SrSnO3 (orthorhombic perovskite, Pnma): band gap 4.27 eV (indirect).", "Measured on SrSnO3 (perovskite, Pnma): optical gap 4.06 eV."], "structure": {"cell": {"a": 11.281, "b": 3.937, "c": 6.753, "beta": 96.75}, "sites": [["Sr", "4i", 0.1287, 0, 0.3755], ["Sn", "4i", 0.3709, 0, 0.0871], ["O", "4i", 0.1757, 0, 0.9769], ["O", "4i", 0.3407, 0, 0.3733], ["O", "4i", 0.4461, 0, 0.8195]], "relaxed_in": "r²SCAN", "starting_structure": "a calculated one from the Alexandria database"}, "ground_state": {"method": "r²SCAN", "program": "dft", "energy_above_hull_meV_per_atom": 124, "magnetic_order": "none"}, "notes_on_the_results": {"notes": ["Without the coupling, neither edge is a threefold level that lies clear of the other bands, so no split-off energy is given.", "The remaining notes are on the crystal's structure and ground state.", "The crystal lies 124 meV per atom above another structure of this formula, a measured one (COD 9014162) in space group Pnma."]}, "run_times": {"this_property": ["r²SCAN+SOC single point with band energies (10 atoms, 72 k-points, with a search for the band edges over many further k-points): 11 s on 16 vCPUs (Intel Xeon)."]}}